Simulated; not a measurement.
{"formula": "Ca2PdPtH6", "space_group": "Fm-3m", "property": "relaxed structure and formation energy", "method": {"name": "r²SCAN", "program": "dft", "known_error": "On compounds other than oxides and halides in our tests, it missed measured formation enthalpies by 0.06 eV per atom and volumes by 1.6% on average. Its competing phases and elements may have used any of our builds. Put on one zero, their energies agreed within 0.13 meV per atom in nine of ten, but about one magnetic run in fifty ended in another state."}, "notes": ["A learned potential took the relaxation's first steps, and DFT finished it. No distortion of lower symmetry was looked for, except any that an order of spins or orbitals brings, so the crystal may be unstable against one.", "The values with spin–orbit coupling rest on a further run, with no atom moved. All the others leave it out.", "The hull is built from a list of measured and predicted phases of these elements, in the same method. Most of those were relaxed by a learned potential and then loosely by DFT, which in a few left the potential's cell as it was.", "In our tests the cohesive energies of 22 transition metals missed by 0.4 eV per atom on average, and a compound carries its elements' errors in proportion.", "The states at the Fermi level are averaged over about 0.1 eV.", "The formation energy leaves out zero-point energy, which matters with so much hydrogen.", "The formation energy is relative to fcc Ca, fcc Pd (ferromagnetic in r²SCAN, unlike the real metal; the moments lower that metal by about 10 meV per Pd atom), fcc Pt and H₂ molecules.", "Our list of phases has no other structure of this formula, so none was compared."], "values": {"formation_energy_eV_per_atom": -0.6, "energy_above_hull_meV_per_atom": 14, "cohesive_energy_eV_per_atom": 3.4, "band_gap_eV": 0.0, "states_at_fermi_level_per_eV_per_atom": 0.14, "unenhanced_sommerfeld_coefficient_mJ_per_K2_per_mol_of_atoms": 0.33, "density_g_per_cm3": 6.3, "volume_Å3_per_atom": 10.22, "magnetic_order": "none", "formation_energy_with_spin_orbit_eV_per_atom": -0.592, "band_gap_with_spin_orbit_eV": 0.0, "states_at_fermi_level_with_spin_orbit_per_eV_per_atom": 0.14, "dimensions_of_bonding": 3, "is_polar": false, "nearest_neighbours_Å": {"Pt–H": 1.82, "Pd–H": 1.89, "Ca–H": 2.62}, "neighbours": {"Ca": "12 H at 2.62 Å [CaH₁₂ cuboctahedron]", "Pd": "6 H at 1.89 Å [PdH₆ octahedron]", "Pt": "6 H at 1.82 Å [PtH₆ octahedron]", "H": "1 Pt at 1.82 Å, 1 Pd at 1.89 Å and 4 Ca at 2.62 Å"}, "shortest_distances_of_other_pairs_Å": {"Ca–Pd": 3.21, "Ca–Pt": 3.21, "Ca–Ca": 3.71, "Pd–Pt": 3.71}, "lowest_mixture_of_other_formulas": [{"formula": "CaPdH3", "space_group": "Pm-3m", "share_of_atoms": 0.5, "formation_energy_eV_per_atom": -0.576, "structure_is_from": "the Materials Project"}, {"formula": "CaPtH3", "space_group": "C2/c", "share_of_atoms": 0.5, "formation_energy_eV_per_atom": -0.651, "structure_is_from": "OQMD"}], "energy_above_that_mixture_meV_per_atom": 14}, "structure": {"cell": {"a": 7.421}, "sites": [["Ca", "8c", 0.25, 0.25, 0.25], ["Pd", "4a", 0, 0, 0], ["Pt", "4b", 0.5, 0.5, 0.5], ["H", "24e", 0.2548, 0, 0]], "relaxed_in": "r²SCAN", "before_relaxation": {"source": "a calculated one from the Alexandria database", "space_group": "I4/mmm", "cell": {"a": 5.293, "c": 7.375}, "sites": [["Ca", "4d", 0, 0.5, 0.25], ["Pd", "2a", 0, 0, 0], ["Pt", "2b", 0, 0, 0.5], ["H", "4e", 0, 0, 0.2545], ["H", "8h", 0.2554, 0.2554, 0]]}}, "notes_on_the_results": {"notes": ["The crystal's relaxation began in space group I4/mmm with 10 atoms in the primitive cell, and ended within 0.03 Å of the higher symmetry of space group Fm-3m.", "Through its 12 H, Ca shares faces with 6 Ca, 4 Pd and 4 Pt, and corners with 12 Ca. Through its 6 H, Pd shares faces with 8 Ca, and corners with 6 Pt. Through its 6 H, Pt shares faces with 8 Ca, and corners with 6 Pd.", "The relaxed crystal is itself among the listed phases, one from OQMD.", "No moments survive from a start with parallel spins.", "Its electrons could fill whole bands, but these overlap the next by at least 1.42 eV."]}, "run_times": {"relaxation_and_ground_state": ["The learned potential PET-MAD, first guess at the structure, which DFT may not use (10 atoms): 11 s on 4 vCPUs (Intel Xeon).", "r²SCAN single point, 4 runs (10 atoms): from 5 s (7×7×7 k-mesh, light settings) to 6 s (7×7×7 k-mesh, spin-polarised, light settings) on 4 vCPUs (Intel Xeon), summing to 23 s.", "r²SCAN relaxation (10 atoms, 7×7×7 k-mesh, 8 steps): 11 s on 4 vCPUs (Intel Xeon).", "r²SCAN single point with band energies (10 atoms, 432 k-points, bands at 83 k-points): 9 s on 4 vCPUs (Intel Xeon).", "r²SCAN single point with density of states (10 atoms, 6×6×6 k-mesh, 12×12×12 k-mesh for the density of states): 9 s on 4 vCPUs (Intel Xeon).", "r²SCAN+SOC single point with density of states (10 atoms, 6×6×6 k-mesh, 12×12×12 k-mesh for the density of states): 24 s on 16 vCPUs (Intel Xeon).", "Together these used 11 vCPU-minutes."]}}